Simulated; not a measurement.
{"formula": "Sr2As6O11", "space_group": "P1", "property": "second-order optical susceptibility", "method": {"name": "r²SCAN perturbation theory to third order, for the electrons at low frequency with the ions held", "program": "The DFT code, with our own scripts for the figures over directions", "known_error": "In our tests on 17 crystals with gaps over 1.5 eV in r²SCAN, a main entry was typically 15% from the one measured with infrared light and at worst 3 times it, in NaNO₂, and small entries were far rougher."}, "notes": ["The response has local fields but no excitons, and keeps r²SCAN's own gap, which is about 3.5 eV on its k-mesh, though a mesh can miss the band edges.", "d is half of χ⁽²⁾, in Voigt's notation with x along a and y in the plane of a and b. Symmetry, and Kleinman's at low frequency, gives the entries that aren't listed, and all change sign in the inverted crystal.", "A powder's d is Kurtz and Perry's root mean square over orientations, which ignores phase matching. The largest d is a size, without its sign.", "The remaining notes are on the crystal's structure and ground state.", "The gap in r²SCAN is typically 20 to 30% too narrow, by our tests."], "structure": {"cell": {"a": 5.206, "b": 6.895, "c": 8.998, "alpha": 70.06, "beta": 84.93, "gamma": 82.23}, "sites": [["Sr", "1a", 0, 0, 0], ["Sr", "1a", 0.4536, 0.6241, 0.8458], ["As", "1a", 0.0386, 0.9151, 0.5452], ["As", "1a", 0.4752, 0.7053, 0.3458], ["As", "1a", 0.4963, 0.1886, 0.2569], ["As", "1a", 0.5069, 0.1588, 0.7162], ["As", "1a", 0.9704, 0.4447, 0.1708], ["As", "1a", 0.979, 0.4305, 0.6253], ["O", "1a", 0.0127, 0.6357, 0.9973], ["O", "1a", 0.1131, 0.9737, 0.7042], ["O", "1a", 0.2036, 0.7481, 0.2474], ["O", "1a", 0.2275, 0.2472, 0.1308], ["O", "1a", 0.233, 0.3357, 0.7656], ["O", "1a", 0.3563, 0.773, 0.5235], ["O", "1a", 0.5166, 0.9645, 0.893], ["O", "1a", 0.6258, 0.9482, 0.2361], ["O", "1a", 0.7089, 0.3353, 0.1018], ["O", "1a", 0.7331, 0.3168, 0.7689], ["O", "1a", 0.8899, 0.6741, 0.6577]], "relaxed_in": "r²SCAN", "starting_structure": "a guess, made by putting other elements into another crystal's structure, and relaxing or resizing it with learned potentials"}, "values": {"powder_d_pm_per_V": 1.92, "largest_d_with_pump_and_harmonic_polarised_alike_pm_per_V": 4.05, "light_polarised_for_that_d": "at θ = 52° from z and φ = 107° from x", "d_pm_per_V": {"d11": -1.91, "d32": 1.86, "d22": 1.26, "d23": 1.03, "d14": -0.62, "d33": 0.43, "d16": 0.28, "d13": -0.22, "d31": 0.12, "d12": -0.11}, "refractive_indices_for_light_polarised": {"at θ = 12° from z and φ = 64° from x": 1.812, "at θ = 86° from z and φ = −47° from x": 1.944, "at θ = 78° from z and φ = −138° from x": 1.988}, "miller_ratio_pm_per_V": 0.1}, "ground_state": {"method": "r²SCAN", "program": "dft", "energy_above_hull_meV_per_atom": 5, "magnetic_order": "none"}, "notes_on_the_results": {"notes": ["Miller's ratio is the powder's d over the cube of the mean linear susceptibility. The run bounds its own numerical error at 0.02 pm/V in an entry of d."]}, "run_times": {"this_property": ["r²SCAN DFPT Raman tensors and χ⁽²⁾ with their ground state (19 atoms, 18 k-points, 36-point k-mesh for the density and further k-points of its own for the field's response): 2.7 min on 16 vCPUs (Intel Xeon)."]}}